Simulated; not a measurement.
{"step": "MoI3* → MoI2* + I*", "face": "β-Mo₂N(001)", "about": "Part of a network of reactions for the thermal atomic layer deposition of Mo2N on itself. The slab was cut from the crystal at rev-vdW-DF2's lattice (a = 4.244, c = 7.987 Å), and is 10.3 Å thick, with its lowest 67% of atoms held and Mo and N outermost. In rev-vdW-DF2 it had the lowest surface energy of 12 endings with the film's own formula, of 8 low-index faces that aren't polar, each in its smallest cell. In rev-vdW-DF2's tests of this slab with Cl, CO and an adatom, a finer k-mesh than the energies' moved an energy of adsorption by up to 0.03 eV (1.3%), a wider cell (where the site was the same) by 0.01 eV (0.4%), and more held layers by 0.01 eV (0.6%), where the percentages are of those energies' mean size. In rev-vdW-DF2 3.5% of the bulk crystal's phonon modes are imaginary, down to 125i cm⁻¹, so it may distort, though this slab didn't. By that functional's static energies this ending would take up more N wherever the film is stable, so a lone fragment here binds to a face that would probably be partly covered. Vibrations are taken on a rigid slab, so by the reduced mass the stretch of a bond to one of its N, other than H's, can be a quarter or more too low. The film is taken to be this form of the crystal, though it may grow in another, or be amorphous.", "method": "Plane-wave PAW DFT in our DFT code. rev-vdW-DF2 made the structures and vibrations, from starts that learned potentials proposed, and r²SCAN+rVV10, optB88-vdW and RPBE are single points on those structures. optB88-vdW is close kin to rev-vdW-DF2, so their agreement shows little, and RPBE has no dispersion, so it binds large fragments too weakly. A star marks what is adsorbed. Each fragment is alone in its cell on a clean face, where a film that grows is crowded and rough. Energies are electronic, with no zero-point energy unless they say so. The slab is Mo72N36, with its lowest 72 atoms held, in a cell of 1.08 nm² by 25 Å, with a dipole correction. Its k-mesh is 2×2 shifted for structures and 3×3 shifted for energies, which are extrapolated from a Gaussian smearing of 0.2 eV. Each energy had a search for lower electronic states. rev-vdW-DF2's also tested for a magnet, and the other methods have spin only where it found one. Wavenumbers are with the slab held still, so by the reduced mass the stretch of a bond to one of its atoms is too low, by up to about half where that atom is much the lighter. Reactants and products are each at their lowest found, and apart, from runs that aren't among those timed here. Atoms count as bonded within 1.22 times the sum of their covalent radii plus 0.1 Å, and hollows of different stacking aren't told apart.", "search": "The learned potential PET-MAD began 18 scans and 40 guesses with the bonds half made, and refined the lowest, which it also tried at 24 other places. Another learned potential climbed from 32 copies of the lowest tops. DFT tried 4 of the lowest paths, and a lower one may exist. Moves between sites and conformers are taken to be faster than the step. One calculator jumped between all these structures, which is the likely cause of any warning on its trajectory's energy.", "known_errors": ["Against 15 barriers of small molecules on Ru, Rh, Ir and NiAl, derived from measurements (three are those of functionals that match molecular beams, one of them RPBE), the mean absolute error was 0.41 eV (46% of the mean size) in rev-vdW-DF2, 0.50 (55%) in r²SCAN+rVV10, 0.35 (39%) in optB88-vdW and 0.16 (18%) in RPBE. On average rev-vdW-DF2 put the 7 from the gas 0.56 eV (77%) too low, the 5 splittings on the surface 0.29 eV (31%) too low and the 3 recombinations 0.28 eV (22%) too high. In rev-vdW-DF2, 29 differences between them of over 0.2 eV (0.87 on average) were 58% off, and 86% had the right sign. So rev-vdW-DF2 missed our pass mark (0.2 eV and 25%, with differences under 50% off and 85% right in sign). RPBE met it. Trends between faces are barely tested. No measured case had a halogen, a precursor or a large ligand, or was on Mo or a silicide.", "In all 26 whole reactions that were checked against tabulated enthalpies (of metal halides, carbonyls and RuO₄), all four methods put the way from the gaseous precursor to the film too far uphill, by a mean 1.6 to 1.9 eV a molecule (47% to 57% of the mean size). Their spread doesn't show this error, and how it's shared among the steps is unknown.", "A random 162 steps were searched again on PET-MAD alone, about three times as hard and from another seed. In rev-vdW-DF2 its top was over 0.1 eV lower (about 14% of a typical barrier) in 24, and that much higher in 11. Only 10 of the lower ones were converged saddles that lead to the products, and those were at most 0.5 eV lower.", "As a test of the program alone, VASP made r²SCAN+rVV10 single points on the same structures for 1099 steps of smaller fragments without spin. Its barriers differed from our DFT code's by a mean 0.004 eV (0.6% of their mean size), and by at most 0.03."], "outcome": "The top is a saddle that was converged on DFT's forces, with a negative curvature along its mode. DFT relaxations from its two sides gave the structures before and after it. Those could stop at 0.05 eV/Å, so either may be a shelf and no true minimum. The saddle's mode hardly changes the reacting Mo–I distance, so it's mainly another motion, such as a turn, a slide or an approach to the slab.", "top_above_the_reactants_eV": {"rev-vdW-DF2": 0.43, "r²SCAN+rVV10": 0.2, "optB88-vdW": 0.32, "RPBE": 0.13, "range": "0.30 eV, 111% of their mean size (0.23 eV without RPBE)"}, "reaction_energy_eV": {"rev-vdW-DF2": -0.95, "r²SCAN+rVV10": -0.99, "optB88-vdW": -0.93, "RPBE": -0.99, "range": "0.06 eV, 6% of their mean size (0.06 eV without RPBE)", "signs": "agree"}, "rates": {"about": "By transition-state theory, at kT/h over the highest in free energy of the top and the two sides, with no tunnelling, diffusion or count of equivalent paths. Where two fragments meet, a constant is per site, and is to be multiplied by both coverages. The adsorbate's atoms vibrate harmonically on a rigid slab, with imaginary modes and those under 50 cm⁻¹ raised to that, which understates the entropy of what is loosely bound.", "°C": [200, 300, 400], "forward": {"rev-vdW-DF2_zero_point_change_to_the_top_eV": 0.0, "rev-vdW-DF2_prefactor_over_the_top_at_300_°C_per_s": "5.5e+11", "log10_rate_constant_per_s": {"rev-vdW-DF2": [7.1, 7.9, 8.5], "r²SCAN+rVV10": [9.6, 10.0, 10.2], "optB88-vdW": [8.3, 8.9, 9.3], "RPBE": [10.3, 10.5, 10.7], "range": [3.2, 2.6, 2.2], "range_without_RPBE": [2.5, 2.1, 1.7]}}, "backward": {"rev-vdW-DF2_zero_point_change_to_the_top_eV": -0.01, "rev-vdW-DF2_prefactor_over_the_top_at_300_°C_per_s": "2.1e+12", "log10_rate_constant_per_s": {"rev-vdW-DF2": [-2.4, 0.2, 2.0], "r²SCAN+rVV10": [-0.3, 1.9, 3.5], "optB88-vdW": [-0.9, 1.4, 3.0], "RPBE": [0.4, 2.5, 4.0], "range": [2.8, 2.3, 2.0], "range_without_RPBE": [2.1, 1.7, 1.5]}}}, "in_rev-vdW-DF2": {"apart": {"MoI3*": "Mo to 4 Mo and 1 N; I to 4 Mo (×2); I to 1 Mo", "MoI2*": "Mo to 3 Mo and 1 N; I to 2 Mo; I to 1 Mo", "I*": "I to 4 Mo"}, "along_the_path": {"before": {"eV_against_the_top_on_the_structures_mesh": -0.83, "parting_Mo1–I3_Å": 3.04, "bonded": "Mo to 3 Mo and 1 N; I to 1 Mo (×2); I to 2 Mo"}, "top": {"eV_against_the_top_on_the_structures_mesh": 0.0, "parting_Mo1–I3_Å": 2.79, "bonded": "Mo to 1 Mo; I to 1 Mo (×3)"}, "after": {"eV_against_the_top_on_the_structures_mesh": -1.14, "parting_Mo1–I3_Å": 3.96, "bonded": "Mo to 3 Mo and 1 N; I to 2 Mo (×2); I to 4 Mo"}}, "at_the_top": {"bonds_to_the_slab_Å": {"Mo1–Mo(s)": [2.2], "I2–Mo(s)": [2.88], "I3–Mo(s)": [2.88], "I4–Mo(s)": [2.94]}, "own_bonds_Å": {"Mo1–I2": 2.79, "Mo1–I3": 2.79, "Mo1–I4": 2.76}, "bader_charge_e": -0.65, "bader_charges_e": {"Mo1": 0.61, "I2": -0.42, "I3": -0.42, "I4": -0.42}, "work_function_eV": {"clean": 4.15, "with_it": 4.35}, "d_band_centre_of_the_bonded_atoms_when_clean_eV": -0.3, "moment_of_the_cell_μB": 1.15, "largest_move_of_a_slab_atom_Å": 0.28, "wavenumbers_cm-1": "6 23 40 40 53 82 94 95 105 158 181 216", "structure_Å": "Mo1 0.00 0.00 2.00; I2 -0.09 2.72 2.59; I3 2.72 -0.11 2.59; I4 -1.93 -1.93 2.39; Mo(s) 0.15 0.15 -0.19; Mo(s) 0.20 3.20 -0.23; Mo(s) 3.21 0.20 -0.23; Mo(s) -2.80 -2.78 -0.29"}}, "doubts": ["Some of these results are doubtful; see the notes after them."], "notes_on_the_results": {"doubts": ["MoI2* had the program's warning on its electronic state: density in vacuum.", "On a rigid slab the saddle has no imaginary mode, so its lowest one is left out of the rates.", "The top has a moment in r²SCAN+rVV10 that differs from rev-vdW-DF2's by over 2 μB, so that energy may include the slab's own magnetism.", "The top had the program's warning on its electronic state: density in vacuum."]}, "run_times": ["a search for a fragment's poses with the learned potential PET-MAD (112 atoms): 836 s on 16 vCPUs (Intel Xeon).", "a search for a step's saddles with the learned potential PET-MAD (112 atoms): 1,675 s on 16 vCPUs (AMD EPYC).", "rev-vdW-DF2 search for a saddle and its ends in our DFT code, with the learned potential PET-MAD choosing the steps, 2 runs (112 atoms): 1,920 to 4,123 s each on 16 vCPUs (AMD EPYC, Intel Xeon).", "rev-vdW-DF2 relaxation of a slab in our DFT code (108 atoms): 56 s on 16 vCPUs (AMD EPYC).", "rev-vdW-DF2 single point on a slab in our DFT code, with a search for lower electronic states, 2 runs (108 atoms): 35 to 473 s each on 16 vCPUs (AMD EPYC, Intel Xeon).", "r²SCAN+rVV10 single point on a slab in our DFT code, with a search for lower electronic states (108 atoms): 332 s on 16 vCPUs (Intel Xeon).", "optB88-vdW single point on a slab in our DFT code, with a search for lower electronic states (108 atoms): 247 s on 16 vCPUs (Intel Xeon).", "RPBE single point on a slab in our DFT code, with a search for lower electronic states (108 atoms): 180 s on 16 vCPUs (Intel Xeon).", "searches for saddles and their ends with a learned potential, and not DFT (112 atoms): 9 s on one shared H100.", "rev-vdW-DF2 single point on a slab in our DFT code, with a search for lower electronic states (112 atoms): 492 s on 32 vCPUs (Intel Xeon).", "r²SCAN+rVV10 single point on a slab in our DFT code, with a search for lower electronic states (112 atoms): 1,654 s on 32 vCPUs (Intel Xeon).", "optB88-vdW single point on a slab in our DFT code, with a search for lower electronic states (112 atoms): 285 s on 32 vCPUs (Intel Xeon).", "RPBE single point on a slab in our DFT code, with a search for lower electronic states (112 atoms): 790 s on 32 vCPUs (Intel Xeon).", "rev-vdW-DF2 force constants of an adsorbate by finite differences in our DFT code (112 atoms): 1,091 s on 16 vCPUs (AMD EPYC)."]}